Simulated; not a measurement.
{"formula": "Li3CmAs2", "space_group": "P-3m1", "property": "relaxed structure and formation energy", "method": {"name": "r²SCAN", "program": "dft", "known_error": "On compounds of Pa to Cm in our tests, with or without rVV10, it missed over 50 measured formation enthalpies by 0.07 to 0.08 eV per atom and 147 volumes by 2.2% on average."}, "notes": ["DFT took every step of the relaxation. No distortion of lower symmetry was looked for, except any that an order of spins or orbitals brings, so the crystal may be unstable against one.", "The values with spin–orbit coupling rest on a further run, with no atom moved and the spins started along c. All the others leave it out. With Pa to Cm we haven't tested the coupling's effect on the formation energy against measurement, and it can differ much between functionals and between programs.", "The hull is built from a list of measured and predicted phases of these elements, in the same method. Most of those were relaxed by a learned potential and then loosely by DFT, which in a few left the potential's cell as it was.", "In our tests the cohesive energies of Th to Cm missed by up to 1 eV per atom.", "The density takes Cm's mass number as 247.", "A label such as Li1 counts that element's sites, in the structure's order.", "Our list of phases has no other structure of this formula, so none was compared.", "Nearly all the compounds of Cm from which the hull is built are copies of like elements' compounds, so a missing competing phase is likelier than usual.", "Curium has no stable isotope, so this crystal is radioactive.", "r²SCAN can choose the wrong magnetic order in a metal."], "caution": "Some of these results are doubtful; see the notes after them.", "structure": {"cell": {"a": 4.264, "c": 6.875}, "sites": [["Li", "1a", 0, 0, 0], ["Li", "2d", "1/3", "2/3", 0.1441], ["Cm", "1b", 0, 0, 0.5], ["As", "2d", "1/3", "2/3", 0.7544]], "relaxed_in": "r²SCAN", "before_relaxation": {"source": "a guess, made by putting other elements into another crystal's structure, with its cell estimated from like compounds, by learned potentials and a fit to DFT's volumes", "space_group": "P-3m1", "cell": {"a": 4.267, "c": 6.903}, "sites": [["Li", "1a", 0, 0, 0], ["Li", "2d", "1/3", "2/3", 0.1457], ["Cm", "1b", 0, 0, 0.5], ["As", "2d", "1/3", "2/3", 0.7554]]}}, "values": {"formation_energy_eV_per_atom": -1.099, "energy_above_hull_meV_per_atom": 0, "cohesive_energy_eV_per_atom": 3.47, "band_gap_eV": 0.0, "states_at_fermi_level_per_eV_per_atom": 0.011, "unenhanced_sommerfeld_coefficient_mJ_per_K2_per_mol_of_atoms": 0.03, "density_g_per_cm3": 6.41, "volume_Å3_per_atom": 18.04, "magnetic_order": "ferromagnetic", "kind_of_order_is_decided_in_this_method": false, "net_moment_μB_per_formula_unit": 7.0, "formation_energy_with_spin_orbit_eV_per_atom": -1.093, "band_gap_with_spin_orbit_eV": 0.0, "states_at_fermi_level_with_spin_orbit_per_eV_per_atom": 0.014, "dimensions_of_bonding": 3, "is_polar": false, "nearest_neighbours_Å": {"Li–As": 2.56, "Li–Li": 2.65, "Cm–As": 3.02}, "neighbours": {"Li1": "6 Li at 2.65 Å, 6 As at 2.99 Å and 2 Cm at 3.44 Å", "Li2": "4 As (3 at 2.56 and 1 at 2.68 Å), 3 Li at 2.65 Å and 3 Cm at 3.47 Å [LiAs₄ tetrahedron, angles 106 to 113°; 3 more Li at 3.16 Å]", "Cm": "6 As at 3.02 Å and 8 Li (2 at 3.44 and 6 at 3.47 Å) [CmAs₆ octahedron]", "As": "7 Li (3 at 2.56, 1 at 2.68 and 3 at 2.99 Å) and 3 Cm at 3.02 Å"}, "lowest_mixture_of_other_formulas": [{"formula": "Li3As", "space_group": "P6_3/mmc", "share_of_atoms": 0.667, "formation_energy_eV_per_atom": -0.823, "structure_is_from": "the Materials Project"}, {"formula": "CmAs", "space_group": "Fm-3m", "share_of_atoms": 0.333, "formation_energy_eV_per_atom": -1.618}], "energy_above_that_mixture_meV_per_atom": -12}, "notes_on_the_results": {"notes": ["The states at the Fermi level are averaged over about 0.1 eV. The mesh of k-points doesn't resolve so few, so they and the Sommerfeld coefficient are only rough.", "Through its 6 As, Li1 shares faces with 6 Li and 2 Cm, edges with 6 Li, and corners with 6 Li (Li–As–Li 130°) and 12 Cm. Through its 4 As, Li2 shares faces with 3 Li, edges with 3 Li and 3 Cm, and corners with 9 Li (Li–As–Li 113 to 130°) and 6 Cm. Through its 6 As, Cm shares faces with 2 Li, edges with 6 Li and 6 Cm, and corners with 24 Li.", "The formation energy is relative to bcc Li, antiferromagnetic distorted double hcp Cm and black As (not its usual form).", "The relaxed crystal is itself among the listed phases, one built by analogy with a form of Li₃NdAs₂.", "The magnetic order is undecided, since the lowest states are too close to rank with confidence.", "The gap depends on the order: in r²SCAN and on the same k-points, another state, with opposed spins and no net moment, has a gap of 0.49 eV.", "It has no gap, as the valence and conduction bands overlap, by at least 0.12 eV.", "With spin–orbit coupling it has no gap, as the valence and conduction bands, of both spins together, overlap by at least 0.19 eV. Without it there is none, as they overlap by at least 0.12 eV. The two overlaps come from different k-points, so a change in them needn't all be the coupling's.", "Its bands, in r²SCAN, touch or overlap only slightly, and that functional can close a real gap."]}, "run_times": {"relaxation_and_ground_state": ["r²SCAN single point, 7 runs (spin-polarised): from 24 s (6 atoms, 108 k-points) to 2.6 min (6 atoms, 1,152 k-points) on 4 vCPUs (Intel Xeon), summing to 6.8 min.", "r²SCAN single point, 6 runs (spin-polarised): from 12 s (12 atoms, 256 k-points, light settings) to 1.8 min (24 atoms, 288 k-points) on 16 vCPUs, summing to 3.8 min.", "r²SCAN relaxation (6 atoms, 240 k-points, spin-polarised, 5 steps): 1.8 min on 4 vCPUs (Intel Xeon).", "r²SCAN relaxation (6 atoms, 450 k-points, spin-polarised, 2 steps): 19 s on 16 vCPUs (Intel Xeon).", "r²SCAN single point with band energies, 6 runs (6 atoms, 1,152 k-points, spin-polarised): from 21 s (bands at 12 k-points) to 76 s (bands at 823 k-points) on 16 vCPUs (Intel Xeon), summing to 3.6 min.", "r²SCAN single point with density of states (6 atoms, 240 k-points, 1,920-point k-mesh for the density of states, spin-polarised): 8 s on 16 vCPUs (Intel Xeon).", "r²SCAN+SOC single point with density of states (6 atoms, 240 k-points, 1,920-point k-mesh for the density of states): 70 s on 16 vCPUs (Intel Xeon).", "r²SCAN+SOC single point with band energies (6 atoms, 240 k-points, bands at 14 k-points): 2.8 min on 4 vCPUs (Intel Xeon).", "Together these used 3.2 vCPU-hours."]}}